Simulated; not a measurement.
{"formula": "Ag2WO4", "space_group": "Fd-3m", "property": "the gap and the moments in a hybrid functional", "method": {"name": "a hybrid functional, starting from the crystal as relaxed in r²SCAN", "program": "dft", "settings": {"hybrid": "r2SCANh"}, "run_in": "r²SCANh", "as_run": ["The DFT code calculated the crystal as relaxed in r²SCAN, with no atom moved, in r²SCANh, which has 10% exact exchange at every range, with the rest of exchange and correlation from r²SCAN."], "in_general": "Bands and any moments are made self-consistent in the hybrid from the ground state's magnetic order, with atoms held and without spin–orbit coupling. The less a crystal screens, the more exact exchange it needs. In our tests against 125 nonmagnetic solids' measured gaps, HSE06 was mostly nearer where PBE0 gave under 5 eV, which averaged 0.5 too wide. PBE0 was nearer above. Beyond 6.5 eV both fell short. The DFT code gives the levels and the moments, and our own scripts find the band edges among them."}, "notes": ["The DFT code calculated the crystal as relaxed in r²SCAN, with no atom moved, in r²SCANh, which has 10% exact exchange at every range, with the rest of exchange and correlation from r²SCAN."], "values": {"band_gap_by_r²SCANh_in_eV": 3.0}, "structure": {"origin_choice": 2, "cell": {"a": 9.345}, "sites": [["Ag", "16c", 0, 0, 0], ["W", "8b", 0.375, 0.375, 0.375], ["O", "32e", 0.2646, 0.2646, 0.2646]], "relaxed_in": "r²SCAN", "starting_structure": "a calculated one from the Open Quantum Materials Database"}, "notes_on_the_results": {"notes": ["Band gap (r²SCANh): 3.00 eV, direct, at Γ. r²SCAN's own gap is 2.11 eV, and direct."]}, "run_times": {"this_calculation": ["r²SCANh single point (14 atoms, 4×4×4 k-mesh): 15 s on 16 vCPUs (AMD EPYC)."]}}